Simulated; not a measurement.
{"formula": "Pt6Cu5Au", "space_group": "Immm", "property": "Bader charges", "method": {"name": "r²SCAN, with Bader's analysis of the density", "program": "our DFT code", "known_error": "In our tests on over 100 crystals, our DFT code's and VASP's mean charges of an element differed by 0.01 e in the median, and by about 0.3 e at most, in perchlorates, where our DFT code's match a calculation with all the electrons."}, "notes": ["A Bader charge is not an oxidation state: in a salt it's usually smaller, and in an alloy it also counts how the atoms share the space.", "Our own script averages the atoms' charges, and gives any maximum of the density on a bond between two like atoms of a non-metal or metalloid to those atoms.", "Electrons between the atoms, as in an electride, count as an atom's unless the density has a maximum there.", "The values leave out spin–orbit coupling."], "values": {"mean_charges_e": {"Pt": -0.34, "Cu": 0.43, "Au": -0.09}, "mean_basin_volumes_Å3": {"Pt": 16.8, "Cu": 10.1, "Au": 16.1}}, "structure": {"cell": {"a": 3.91, "b": 7.339, "c": 11.695}, "sites": [["Pt", "4g", 0, 0.2303, 0], ["Pt", "8l", 0, 0.2611, 0.3307], ["Cu", "2b", 0, 0.5, 0.5], ["Cu", "4i", 0, 0, 0.1738], ["Cu", "4j", 0.5, 0, 0.3362], ["Au", "2c", 0.5, 0.5, 0]], "relaxed_in": "r²SCAN", "starting_structure": "a calculated one from the Alexandria database"}, "ground_state": {"method": "r²SCAN", "program": "our DFT code", "energy_above_hull_meV_per_atom": 52, "magnetic_order": "none"}, "run_times": {"this_property": ["Our DFT code, r²SCAN single point with Bader charges (12 atoms, 540 k-points): 73 s on 4 vCPUs (Intel Xeon)."]}}